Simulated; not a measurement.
{"formula": "MnCr2GeSe6", "space_group": "R3", "property": "band gap", "method": {"name": "HSE06, without phonons or spin–orbit coupling", "program": "dft", "known_error": "In our tests on 44 magnetic insulators of 3d metals, HSE06 missed the measured gap, mostly an edge of absorption, by 0.7 eV on average, and was usually too wide."}, "notes": ["Whether the gap is direct is judged in the zone of the magnetic cell, which is twice as large as the crystal's primitive cell and folds its bands.", "HSE06 can open a false gap in a magnetic chalcogenide, pnictide or intermetallic compound of V, Cr, Fe, Co or Ni that is really a metal, or make a real gap far too wide: in one of our tests three times the measured one.", "The remaining notes are on the crystal's structure and ground state.", "r²SCAN can choose the wrong magnetic order, or give one to a crystal that really has none."], "caution": "The crystal's structure or ground state is in some doubt; see the notes after the results.", "structure": {"cell": {"a": 6.452, "c": 17.436}, "sites": [["Mn", "3a", 0, 0, 0], ["Cr", "3a", 0, 0, 0.1937], ["Cr", "3a", 0, 0, 0.6927], ["Ge", "3a", 0, 0, 0.5009], ["Se", "9b", 0.032, 0.6782, 0.2659], ["Se", "9b", 0.0277, 0.3552, 0.7666]], "relaxed_in": "r²SCAN", "starting_structure": "a calculated one from the Alexandria database"}, "values": {"band_gap_eV": 0.81, "gap_type": "indirect", "least_direct_gap_eV": 0.93}, "ground_state": {"method": "r²SCAN", "program": "dft", "energy_above_hull_meV_per_atom": 125, "band_gap_eV": 0.3, "magnetic_order": "antiferromagnetic", "kind_of_order_is_decided_in_this_method": false}, "notes_on_the_results": {"notes": ["The remaining notes are on the crystal's structure and ground state.", "Against the structure on which the magnetic orders were first compared, the lowest one's relaxation shifts atoms by up to 0.07 Å.", "Calculated moments can open a gap as narrow as this crystal's in one that is really a metal, as r²SCAN's do in TaSe₂, though a real gap may also be wider."]}, "run_times": {"this_property": ["HSE06 single point with band energies, 4 runs (20 atoms, 25 k-points, spin-polarised): from 90 s (bands at 6 k-points) to 1.8 min (bands at 7 k-points) on 32 vCPUs (AMD EPYC), summing to 6.5 min.", "PBEsol+U single point, 6 runs (20 atoms, 16 k-points, spin-polarised): 14 to 34 s each on 4 vCPUs (AMD EPYC), summing to 2.6 min.", "PBEsol+U search for the lowest filling of the orbitals (20 atoms, 16 k-points, spin-polarised, light settings): 1.7 min on 4 vCPUs (AMD EPYC).", "Together these used 3.8 vCPU-hours."]}}